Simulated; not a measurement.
{"formula": "Si3N4", "space_group": "P31c", "property": "point defect", "of": {"defect": "Na on Si's site", "site": ["Si", "6c", 0.0863, 0.8329, 0.2921]}, "method": {"name": "DD-RSH-CAM supercell at one k-point, with the atoms relaxed from where r²SCAN left them after a search in PBEsol, and corrected for its size", "program": "VASP 6.6.1, with our DFT code for the band gap and the permittivities, and pydefect 0.10.1 for the correction", "known_error": "This sort of defect wasn't checked systematically, but donors' levels deeper than 0.1 eV were 0.4 eV from measured ones on average, and anion vacancies' 0.2 eV; those tests had no relaxation in the hybrid. This method failed a later check on impurities of many sorts, though it would have passed without the cases in Ge. It missed 6 of 24 measured levels, and we allowed at most a fifth. With each missed one put at a band edge, it was off by 19% of the gap on average, and a guess of mid-gap by 28%. That leaves out 82 more, which it hadn't settled or hadn't been run for. Of the 17 in hosts other than Ge it missed 3, and was off by 14%, against that guess's 25%."}, "notes": ["The remaining notes are on the crystal's structure and ground state.", "The gap in r²SCAN is typically 20 to 30% too narrow, by our tests."], "caution": "Some of these results are doubtful; see the notes after them.", "values": {"stable_charges": null, "transition_levels": null}, "structure": {"cell": {"a": 7.752, "c": 5.62}, "sites": [["Si", "6c", 0.082, 0.5125, 0], ["Si", "6c", 0.0863, 0.8329, 0.2921], ["N", "2a", 0, 0, 0.2927], ["N", "2b", "1/3", "2/3", 0.9444], ["N", "6c", 0.0034, 0.6852, 0.0386], ["N", "6c", 0.0455, 0.3902, 0.2727]], "relaxed_in": "r²SCAN", "starting_structure": "a calculated one from the Materials Project"}, "ground_state": {"method": "r²SCAN", "program": "our DFT code", "energy_above_hull_meV_per_atom": 0, "magnetic_order": "none"}, "notes_on_the_results": {"notes": ["Charges from +3 to −3 were calculated, in a supercell of 84 atoms whose images lie 9.6 Å apart. There, at one mean-value k-point, away from Γ, VASP relaxed 115 defect structures with PBEsol, and then, with r²SCAN, the best at each charge that the defect held. A relaxation stops, often at its first step in the second functional, once it is predicted to gain under 4 meV more in the first or 8 meV in the second, and that gain is counted. One that runs out of steps may have up to 50 meV left. The size correction (after Kumagai and Oba) uses a static permittivity of 7.6 to 7.8 by axis. Each of two sites of Si had its own search through the charges. The numbers here are for the site Si2, on which the defect costs least in PBEsol at a charge of −3.", "The defect's levels aren't settled, since at a charge of −2 a run didn't finish or didn't settle. The study goes on without counting those runs of the defect, so none of the numbers below is settled.", "VASP then relaxed the perfect cell and seven of the defect's structures in DD-RSH-CAM, on the same lattice. The perfect cell's atoms moved by up to 0.02 Å, which gained 0.03 eV, and the defect's structures were given the same moves beforehand. The valence-band top is the perfect cell's highest level, moved by r²SCAN's step from its k-point to the true top. The gap of 7.29 eV is DD-RSH-CAM's by our DFT code on r²SCAN's structure, plus the 0.02 eV by which relaxing widened it at the cell's k-point. DD-RSH-CAM's share of exact exchange falls from 100% at short range to 25% at long range, which is the inverse of the crystal's electronic permittivity, and is half way between at 0.3 Å.", "As the Fermi level rises through the gap, the defect's charge goes from +3 to 0, then −1, then −3. (+3/0) lies 1.63 eV above the valence-band top and 5.67 eV below the conduction-band bottom. It takes more than one electron at once (negative U), and there the charge +2 lies 0.54 eV higher and +1 lies 0.67 eV higher. (0/−1) lies 2.33 eV above the valence-band top and 4.96 eV below the conduction-band bottom. (−1/−3) lies 3.00 eV above the valence-band top and 4.29 eV below the conduction-band bottom. It takes more than one electron at once, but there the charge −2 lies 0.06 eV higher, so near that a negative U isn't shown.", "Counting from the valence-band top, the study from r²SCAN's energies, in HSE06's gap of 6.1 eV, has (+3/0) at 0.96 eV; (0/−1) at 1.66 eV; (−1/−2) at 2.33 eV; (−2/−3) at 2.56 eV. That puts (+3/0) 5.17 eV, (0/−1) 4.48 eV, (−1/−2) 3.80 eV and (−2/−3) 3.58 eV below HSE06's conduction-band bottom.", "At a charge of −3, it has 4 N at 2.06 to 2.11 Å, where Si had 4 N at 1.73 Å. At a charge of −1, with two unpaired electrons and 77% of the atoms' spin on two N, it has 6 N at 2.36 to 2.76 Å and 2 Si at 2.72 Å, where Si had 4 N at 1.73 Å (of which 2 N are now 3.70 to 4.48 Å away), and lies 2.8 Å off the site. At a charge of 0, with three unpaired electrons and 78% of the atoms' spin on three N, it has 7 N at 2.38 to 2.85 Å and 2 Si at 2.74 to 2.82 Å, where Si had 4 N at 1.73 Å and 1 Si at 2.96 Å (of which 2 N are now 3.72 to 4.56 Å away), and lies 2.9 Å off the site. At a charge of +3, it has 7 N at 2.36 to 2.68 Å and 2 Si at 2.80 to 2.83 Å, where Si had 4 N at 1.73 Å and 1 Si at 2.96 Å (of which 2 N are now 3.07 to 4.46 Å away), and lies 3.1 Å off the site, and one N atom has moved 1.9 Å towards the defect's site, and two N have formed a bond of 1.50 Å.", "The defect's own relaxation in DD-RSH-CAM gained 0.06 eV at +3, 0.04 eV at +2, 0.12 eV at +1, 0.17 eV at 0, 0.05 eV at −1, 0.07 eV at −2 and 0.02 eV at −3.", "At a charge of −1 the defect can capture an electron from the conduction-band bottom, which frees 4.24 eV. Its luminescence isn't settled, since its levels aren't, so these numbers are only for information. The atoms then move, by 1.1 amu^½ Å in mass-weighted distance, and give 0.99 eV to phonons, so the emission peaks at 3.25 eV. Of that relaxation, 0.24 eV is the correction for the cell's size, mostly for the ions' polarisation beyond it. The motion and its forces are only those within the cell. By the forces that set off that motion, the phonons' mean energy is 98 meV, and so the Huang–Rhys factor is 10. That makes the band 0.73 eV wide at half its height in the cold, and 0.75 eV at 300 K. The two states' parabolas cross 2.7 eV up, which is the classical barrier to capture without light. Any error in DD-RSH-CAM's gap passes into these energies. This capture is at the level (−1/−2), 3.06 eV above the valence-band top and 4.24 eV below the conduction-band bottom. That isn't among the levels above, since the state at a charge of −2 misses being stable by 0.06 eV where it comes nearest. In that state, with one unpaired electron and 74% of the atoms' spin on one N, it has 6 N at 2.34 to 2.77 Å and 2 Si at 2.71 Å, where Si had 4 N at 1.73 Å (of which 2 N are now 3.59 to 4.44 Å away), and lies 2.7 Å off the site.", "At a charge of −2 at least one starting structure didn't settle, or rearranged the whole cell, and is left out.", "The levels on the other site are only for information, and are from r²SCAN's energies, counted from HSE06's valence-band top. On Si1 it costs 0.41 eV less in mid-gap, and has (+3/0) at 0.58 eV; (0/−1) at 1.34 eV; (−1/−2) at 3.16 eV; (−2/−3) at 3.43 eV.", "Each charge's spin was chosen at a k-point that splits degenerate levels, and in PBEsol unless another came close there, so a higher one may be the true one. At a charge of −1, 0 and +3 it has moved so far that it is really an interstitial beside a vacancy. This Na has no valence electron left to give once the defect's charge is −3, so at +3 the further holes are on the host's atoms. Only the nearest neighbours are listed, so longer bonds may be left out. An element's sites are numbered in the order in which the structure lists them.", "Another form of this crystal is 3 meV per atom lower, so this one may be unstable to a distortion that this supercell can't hold.", "No functional gave this defect settled charges or levels, so there are none to compare.", "Across a series of dopants on Si's site in this crystal, r²SCAN, HSE06 and DD-RSH-CAM mostly agree on the trend of the levels that all three give as values. Among 11 dopants, 38 pairs of those levels have the same charges and lie at least 5% of the gap apart in some functional, and all three put 37 of these pairs in the same order. That leaves out any level that one of them doesn't settle, on which they may agree less. On whether a dopant can turn positive, negative, both or neither anywhere in the gap, they agree for 6 of the 7 whose stable charges all three give."]}, "run_times": {"this_property": ["Our DFT code, r²SCAN DFPT permittivity and Born charges with their ground state (28 atoms, 36 k-points, further k-points of its own for the field's response): 18 s on 16 vCPUs (AMD EPYC).", "Our DFT code, RPA@r²SCAN dielectric matrix at one q-point with its ground state (28 atoms, 2 k-points, 1,220 empty bands, 150 eV screening cutoff): 26 s on 16 vCPUs (AMD EPYC).", "Our DFT code, DD-RSH-CAM single point (28 atoms, 24 k-points): 44 s on 16 vCPUs (AMD EPYC).", "Our DFT code, DD-RSH-CAM's screened stand-in single point with band energies (28 atoms, 24 k-points, bands at 1 k-point): 56 s on 16 vCPUs (AMD EPYC).", "Our DFT code, r²SCAN single point (28 atoms, 36 k-points): 8 s on 4 vCPUs (AMD EPYC).", "Our DFT code, HSE06 single point with band energies (28 atoms, 24 k-points, bands at 1 k-point): 51 s on 16 vCPUs (AMD EPYC).", "Our DFT code, r²SCAN single point with band energies (28 atoms, 80 k-points, bands at 4 k-points): 10 s on 4 vCPUs (AMD EPYC).", "Our DFT code, r²SCAN DFPT Γ-point phonons, permittivity and Born charges with their ground state (28 atoms, 36 k-points, further k-points of its own for the field's response): 52 s on 16 vCPUs (AMD EPYC).", "pydefect, finite-size charge corrections, 125 runs: 2 to 4 s each on 4 vCPUs, summing to 5.3 min.", "Its runs, timed or not, include those on the perfect crystal, and the semilocal search for the defect's structures."]}}